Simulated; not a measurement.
{"formula": "W2Co5Rh", "space_group": "Amm2", "property": "relaxed structure and formation energy", "method": {"name": "r²SCAN", "program": "dft", "known_error": "On magnetic metals in our tests, it missed measured formation enthalpies by 0.08 eV per atom and volumes by 2% on average. Its competing phases and elements may have used any of our builds. Put on one zero, their energies agreed within 0.13 meV per atom in nine of ten, but about one magnetic run in fifty ended in another state."}, "notes": ["A learned potential took the relaxation's first steps, and DFT finished it. No distortion of lower symmetry was looked for, except any that an order of spins or orbitals brings, so the crystal may be unstable against one.", "The values with spin–orbit coupling rest on a further run, with no atom moved and the spins started along c. All the others leave it out.", "The hull is built from a list of measured and predicted phases of these elements, in the same method. Most of those were relaxed by a learned potential and then loosely by DFT, which in a few left the potential's cell as it was.", "In our tests the cohesive energies of 22 transition metals missed by 0.4 eV per atom on average, and a compound carries its elements' errors in proportion.", "The states at the Fermi level are averaged over about 0.1 eV.", "A label such as W1 counts that element's sites, in the structure's order.", "The formation energy is relative to bcc W, ferromagnetic fcc Co (lower in r²SCAN than its usual form) and fcc Rh.", "Our list of phases has no other structure of this formula, so none was compared.", "r²SCAN puts the magnetic metals Cr, Fe and Co too low in energy beside many of their compounds, so one that has been made can seem unstable, most of all where that element is among its competing phases. In our tests, the formation energies of CoSb, Co₂P, Zr₂Co, HfCo₂, FeGe, FeSi and Cr₃Si lay about 0.1 to 0.2 eV per atom above measured ones, but those of Pt's alloys with Cr or Fe (CrPt₃, FePt, FePt₃ and Fe₃Pt) lay about as far below.", "r²SCAN can give a metal moments that are too large, or that the real one lacks, and can choose the wrong order."], "structure": {"cell": {"a": 4.174, "b": 5.22, "c": 8.832}, "sites": [["W", "2a", 0, 0, 0], ["W", "2b", 0.5, 0, 0.3287], ["Co", "2a", 0, 0, 0.4997], ["Co", "4d", 0, 0.2471, 0.2414], ["Co", "4e", 0.5, 0.2464, 0.5796], ["Rh", "2b", 0.5, 0, 0.8228]], "relaxed_in": "r²SCAN", "before_relaxation": {"source": "a calculated one from the Open Quantum Materials Database", "space_group": "Amm2", "cell": {"a": 4.133, "b": 5.22, "c": 8.933}, "sites": [["W", "2a", 0, 0, 0], ["W", "2b", 0.5, 0, 0.3264], ["Co", "2a", 0, 0, 0.4968], ["Co", "4d", 0, 0.2496, 0.2384], ["Co", "4e", 0.5, 0.2441, 0.5768], ["Rh", "2b", 0.5, 0, 0.8201]]}}, "values": {"formation_energy_eV_per_atom": 0.046, "energy_above_hull_meV_per_atom": 96, "cohesive_energy_eV_per_atom": 5.58, "band_gap_eV": 0.0, "states_at_fermi_level_per_eV_per_atom": 0.58, "unenhanced_sommerfeld_coefficient_mJ_per_K2_per_mol_of_atoms": 1.37, "density_g_per_cm3": 13.21, "volume_Å3_per_atom": 12.03, "magnetic_order": "antiferromagnetic", "kind_of_order_is_decided_in_this_method": true, "net_moment_μB_per_formula_unit": 0.0, "formation_energy_with_spin_orbit_eV_per_atom": 0.053, "band_gap_with_spin_orbit_eV": 0.0, "states_at_fermi_level_with_spin_orbit_per_eV_per_atom": 0.6, "dimensions_of_bonding": 3, "is_polar": true, "nearest_neighbours_Å": {"W–Co": 2.49, "Co–Rh": 2.5, "Co–Co": 2.51}, "neighbours": {"W1": "10 Co at 2.49 to 2.64 Å and 2 Rh at 2.61 Å [anticuboctahedron]", "W2": "10 Co (2 at 2.56, 6 at 2.57 and 2 at 2.58 Å) and 2 Rh at 2.61 Å [anticuboctahedron]", "Co1": "8 Co (2 at 2.51, 4 at 2.55 and 2 at 2.62 Å) and 4 W (2 at 2.58 and 2 at 2.61 Å) [anticuboctahedron]", "Co2": "4 W (1 at 2.49, 2 at 2.57 and 1 at 2.64 Å), 6 Co at 2.51 to 2.64 Å and 2 Rh at 2.57 Å [anticuboctahedron]", "Co3": "2 Rh at 2.50 and 2.63 Å, 6 Co at 2.53 to 2.65 Å and 4 W (1 at 2.56 and 3 at 2.57 Å) [anticuboctahedron]", "Rh": "8 Co (2 at 2.50, 4 at 2.57 and 2 at 2.63 Å) and 4 W at 2.61 Å [anticuboctahedron]"}, "shortest_distances_of_other_pairs_Å": {"W–W": 3.58}, "lowest_mixture_of_other_formulas": [{"formula": "Co", "share_of_atoms": 0.625}, {"formula": "WRh2", "space_group": "Pnma", "share_of_atoms": 0.188, "formation_energy_eV_per_atom": -0.264, "structure_is_from": "Alexandria"}, {"formula": "W", "share_of_atoms": 0.188}], "energy_above_that_mixture_meV_per_atom": 96}, "run_times": {"relaxation_and_ground_state": ["The learned potential PET-OMat, first guess at the structure, which DFT may not use (8 atoms): 8 s on 4 vCPUs (AMD EPYC).", "r²SCAN single point, 12 runs (8 atoms): from 18 s (336 k-points, light settings) to 83 s (336 k-points, spin-polarised, light settings) on 4 vCPUs, summing to 9.0 min.", "r²SCAN single point, 15 runs (spin-polarised): from 21 s (8 atoms, 960 k-points) to 58 s (16 atoms, 180 k-points, light settings) on 16 vCPUs, summing to 8.6 min.", "r²SCAN relaxation, 3 runs (spin-polarised, 6 steps): from 22 s (8 atoms, 441 k-points) to 47 s (16 atoms, 216 k-points) on 16 vCPUs (AMD EPYC), summing to 1.7 min.", "r²SCAN single point with band energies (16 atoms, 480 k-points, bands at 225 k-points, spin-polarised): 69 s on 16 vCPUs (AMD EPYC).", "r²SCAN single point with density of states (16 atoms, 108 k-points, 864-point k-mesh for the density of states, spin-polarised): 45 s on 16 vCPUs (AMD EPYC).", "r²SCAN+SOC single point with density of states (16 atoms, 108 k-points, 864-point k-mesh for the density of states): 88 s on 16 vCPUs (AMD EPYC).", "Together these used 4.2 vCPU-hours."]}}